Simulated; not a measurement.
{"material": "amorphous Al₀.₉Pr₀.₁O₁.₅ on 4H-SiC", "family": "amorphous insulators on GaN and silicon carbide", "design": {"channel": "4H-SiC", "host": "Al", "guest": "Pr", "share": 0.1, "nitrogen": 0}, "what": "one cell of amorphous Al₀.₉Pr₀.₁O₁.₅", "formula": "Al43Pr5O72", "method": "Quenched from the melt with the learned potential PET-MAD, which also gave the vibrations, and relaxed with its cell in r²SCAN (our DFT code). The gap with vibrations is from one snapshot, so its difference from the gap at rest is noisy. A gap is at Γ. It passes over one filled level for every 20 anions, and up to as many empty ones that are spread over fewer than ten atoms. Our DFT code is version 0.2.0, and VASP is version 6.6.1, in our patched build r10. PET-MAD gives forces in two ways, as the gradient of its energy and by a quicker direct prediction, which needn't agree with it. This cell was quenched with the gradient, and the glasses in the method's own check against measurements with the direct forces. The optical permittivity is from r²SCAN in VASP.", "check_against_measurements": {"summary": "Barriers for holes were compared with 18 photoemission values from three groups, mostly of simple oxides on GaN. A change of insulator within one group's values was 0.63 eV off, against 1.03 eV for predicting no change, but among the metal oxides alone it was hardly better than predicting no change. Barriers for electrons failed the same check (1.6 eV off, no better than no change), and oxynitrides, the interface's own dipole and the other properties are unchecked.", "properties": {"barrier for holes": {"bar": "missed, with an error in a change of 0.63 eV, where 0.5 was allowed and predicting no change gives 1.03", "least_change_taken_as_resolved": "0.65 eV"}}, "failed": {"barrier for electrons": "an error in a change of 1.63 eV, against a bar of 0.50 and 1.60 for predicting no change"}}, "known_limit": "Against 12 measured cases on GaN and SiC, ten of this method's conduction edges were within about 0.8 eV, as often high as low. MgO's was about 3 eV too low, and that of an oxide of Al and Ti 1.5 eV too high. So a change in the barrier for electrons between insulators was no better than predicting none. Where our DFT code holds a lanthanide's 4f shell in the core, it uses pslibrary's PAW files with an added f projector. That projector was set by agreement with VASP, so a repeat in VASP isn't wholly independent.", "caveats": ["The learned potential treated Pr as La. DFT has Pr with its 4f shell in the core, so the edges leave out any 4f levels.", "By our own rule, a cell is partly crystallised if its cations' strongest Bragg peak is over half a perfect crystal's. Glassy ones have 0.15 to 0.4 of it, and some lie between.", "The hybrid's gaps of these glasses can miss those of real films by about 2 eV either way. Silica's is 9.9 eV against a measured 8.9 (Afanas'ev and Stesmans, 2000), and MgO's barriers on GaN are 2.3 eV for holes and 0.1 for electrons, against a measured 1.2 and 2.8 (Supardan and colleagues, 2019)."], "quench_ps": 14.1, "partly_crystallised": false, "density_g_cm3": 3.267, "optical_permittivity_zz": 2.736, "gap_ev": {"r2scan": 4.358, "hse06": 5.43, "dielectric_dependent_pbe0": 7.294, "dielectric_dependent_pbe0_with_vibrations": 7.102}, "cations": {"Al": {"anions_around": 4.349, "median_bond_angstrom": 1.795}, "Pr": {"anions_around": 6.8, "median_bond_angstrom": 2.496}}, "largest_force_left_ev_angstrom": 0.029, "structure_from_learned_potential": {"lattice_angstrom": [[11.536, 0.0, 0.0], [0.0, 11.536, 0.0], [0.0, 0.0, 11.536]], "sites_fractional": [["O", 0.894, 0.3624, 0.8444], ["O", 0.5852, 0.3821, 0.3399], ["O", 0.5244, 0.0103, 0.3681], ["O", 0.1464, 0.7594, 0.7284], ["O", 0.2049, 0.8495, 0.5118], ["Al", 0.6087, 0.9961, 0.5057], ["Al", 0.9684, 0.3355, 0.3032], ["O", 0.9268, 0.1744, 0.3227], ["O", 0.7094, 0.0203, 0.6228], ["Pr", 0.5314, 0.4606, 0.0115], ["O", 0.9562, 0.8205, 0.6143], ["O", 0.5687, 0.7098, 0.3987], ["Al", 0.7954, 0.5336, 0.4254], ["O", 0.258, 0.1293, 0.8599], ["Al", 0.9278, 0.2537, 0.7065], ["O", 0.5556, 0.8511, 0.5544], ["Al", 0.7483, 0.164, 0.5796], ["O", 0.282, 0.5648, 0.3143], ["O", 0.0422, 0.004, 0.4396], ["Al", 0.59, 0.4808, 0.64], ["Al", 0.178, 0.0068, 0.5152], ["Pr", 0.0115, 0.2088, 0.9895], ["Al", 0.4895, 0.1897, 0.6213], ["Al", 0.0067, 0.156, 0.457], ["Al", 0.3479, 0.2584, 0.8667], ["O", 0.5808, 0.913, 0.8096], ["O", 0.1202, 0.6242, 0.4466], ["O", 0.3986, 0.1875, 0.2453], ["Al", 0.7828, 0.5826, 0.1416], ["O", 0.9619, 0.9175, 0.8342], ["Pr", 0.7566, 0.9865, 0.8131], ["O", 0.7328, 0.7342, 0.655], ["O", 0.142, 0.5736, 0.0789], ["Al", 0.6344, 0.7605, 0.9952], ["O", 0.5011, 0.5848, 0.1917], ["Al", 0.2309, 0.4893, 0.9545], ["Pr", 0.3874, 0.8226, 0.3748], ["O", 0.8868, 0.6387, 0.484], ["O", 0.1073, 0.0188, 0.0043], ["O", 0.4859, 0.0418, 0.6108], ["Al", 0.0194, 0.8992, 0.9742], ["Al", 0.3742, 0.7643, 0.8702], ["Al", 0.7428, 0.3296, 0.8325], ["Al", 0.8747, 0.6935, 0.6237], ["O", 0.0535, 0.4633, 0.2617], ["Al", 0.2528, 0.0128, 0.9627], ["O", 0.6738, 0.6415, 0.9101], ["O", 0.6216, 0.2624, 0.5743], ["O", 0.341, 0.6714, 0.54], ["O", 0.0583, 0.3064, 0.4287], ["Al", 0.6103, 0.7012, 0.5538], ["O", 0.5767, 0.0962, 0.1087], ["Al", 0.7001, 0.1817, 0.0665], ["Al", 0.4001, 0.1183, 0.3741], ["Al", 0.3505, 0.6003, 0.1772], ["O", 0.7119, 0.105, 0.4345], ["O", 0.3767, 0.8209, 0.7239], ["O", 0.7042, 0.4528, 0.126], ["O", 0.1371, 0.1609, 0.5577], ["O", 0.3469, 0.4997, 0.0611], ["Al", 0.7057, 0.6183, 0.7665], ["Al", 0.1266, 0.5872, 0.2977], ["O", 0.463, 0.4221, 0.5839], ["Al", 0.0498, 0.883, 0.7145], ["O", 0.2419, 0.4406, 0.5603], ["O", 0.6733, 0.2823, 0.9572], ["O", 0.7754, 0.2119, 0.7382], ["O", 0.6709, 0.4497, 0.7675], ["O", 0.8994, 0.1866, 0.5666], ["O", 0.1322, 0.3696, 0.0019], ["Al", 0.6101, 0.6609, 0.2615], ["O", 0.437, 0.2585, 0.7408], ["O", 0.2979, 0.0196, 0.4187], ["O", 0.819, 0.0904, 0.0246], ["Al", 0.43, 0.1505, 0.1065], ["Al", 0.041, 0.4519, 0.106], ["O", 0.155, 0.9897, 0.6801], ["O", 0.4209, 0.2558, 0.9988], ["Al", 0.528, 0.3376, 0.4651], ["O", 0.4807, 0.765, 0.9819], ["O", 0.2926, 0.8681, 0.945], ["O", 0.3256, 0.4138, 0.8417], ["O", 0.5593, 0.623, 0.685], ["O", 0.0932, 0.5354, 0.8428], ["Al", 0.5876, 0.9919, 0.2239], ["Al", 0.7871, 0.1239, 0.3056], ["O", 0.9341, 0.8691, 0.0959], ["Al", 0.3355, 0.3841, 0.681], ["Al", 0.4996, 0.9072, 0.688], ["Al", 0.1307, 0.3284, 0.5661], ["Al", 0.807, 0.9487, 0.0945], ["O", 0.9536, 0.3249, 0.1421], ["O", 0.8315, 0.3987, 0.355], ["O", 0.7137, 0.8884, 0.9939], ["Al", 0.0342, 0.6867, 0.0936], ["Al", 0.709, 0.3741, 0.2582], ["O", 0.6791, 0.5315, 0.5258], ["O", 0.7447, 0.989, 0.2322], ["Al", 0.258, 0.5651, 0.4737], ["O", 0.4257, 0.2237, 0.482], ["O", 0.9229, 0.5776, 0.0871], ["O", 0.3213, 0.7543, 0.1775], ["O", 0.8727, 0.5896, 0.739], ["O", 0.7282, 0.2294, 0.21], ["Al", 0.1432, 0.6765, 0.8549], ["Al", 0.3939, 0.8555, 0.0836], ["O", 0.6877, 0.7049, 0.1297], ["O", 0.2202, 0.2822, 0.6986], ["O", 0.0232, 0.1681, 0.7865], ["Al", 0.9732, 0.4762, 0.7734], ["O", 0.3569, 0.0184, 0.0753], ["O", 0.0076, 0.3798, 0.6552], ["Al", 0.265, 0.7705, 0.6276], ["Al", 0.1603, 0.141, 0.7234], ["Pr", 0.0153, 0.8021, 0.4156], ["O", 0.0628, 0.7141, 0.2399], ["O", 0.0724, 0.757, 0.9626], ["O", 0.7489, 0.5959, 0.2946], ["O", 0.2877, 0.6399, 0.8805], ["O", 0.5093, 0.8699, 0.1904]]}, "structure_after_r2scan": {"lattice_angstrom": [[11.758, 0.029, 0.201], [0.029, 11.563, 0.194], [0.201, 0.194, 11.284]], "sites_fractional": [["O", 0.8866, 0.3594, 0.8379], ["O", 0.5925, 0.3767, 0.3395], ["O", 0.5277, 0.0138, 0.3761], ["O", 0.1489, 0.761, 0.736], ["O", 0.2056, 0.8487, 0.5155], ["Al", 0.6128, 0.996, 0.5131], ["Al", 0.9685, 0.3379, 0.2998], ["O", 0.9254, 0.1757, 0.3228], ["O", 0.713, 0.0151, 0.6289], ["Pr", 0.5412, 0.4718, 0.011], ["O", 0.9614, 0.8143, 0.6162], ["O", 0.5701, 0.716, 0.3922], ["Al", 0.7978, 0.5429, 0.4145], ["O", 0.2484, 0.1317, 0.8689], ["Al", 0.9251, 0.252, 0.7075], ["O", 0.5589, 0.8501, 0.5548], ["Al", 0.749, 0.1611, 0.5831], ["O", 0.279, 0.5546, 0.3158], ["O", 0.0505, 0.0061, 0.4381], ["Al", 0.5865, 0.4836, 0.6344], ["Al", 0.1791, 0.0076, 0.5192], ["Pr", 0.02, 0.2081, 0.9916], ["Al", 0.4919, 0.1812, 0.6328], ["Al", 0.0084, 0.1555, 0.4559], ["Al", 0.3385, 0.2605, 0.8727], ["O", 0.6016, 0.8677, 0.8165], ["O", 0.1229, 0.6214, 0.4538], ["O", 0.3983, 0.1867, 0.2491], ["Al", 0.779, 0.5932, 0.1262], ["O", 0.9594, 0.9203, 0.8356], ["Pr", 0.7687, 0.9886, 0.8172], ["O", 0.7335, 0.7329, 0.6401], ["O", 0.136, 0.5723, 0.0527], ["Al", 0.6249, 0.7754, 0.9648], ["O", 0.5062, 0.5816, 0.1962], ["Al", 0.2443, 0.4883, 0.9597], ["Pr", 0.3957, 0.8299, 0.3836], ["O", 0.8892, 0.6472, 0.4684], ["O", 0.1028, 0.0169, 0.0137], ["O", 0.4978, 0.0335, 0.6351], ["Al", 0.0151, 0.9022, 0.979], ["Al", 0.3609, 0.7612, 0.8806], ["Al", 0.7382, 0.3295, 0.8298], ["Al", 0.8738, 0.6933, 0.6137], ["O", 0.0568, 0.4638, 0.2538], ["Al", 0.248, 0.0119, 0.9734], ["O", 0.6638, 0.6387, 0.9028], ["O", 0.6214, 0.2558, 0.5809], ["O", 0.3398, 0.6721, 0.5412], ["O", 0.0588, 0.3046, 0.4227], ["Al", 0.6151, 0.7017, 0.5444], ["O", 0.5758, 0.1023, 0.11], ["Al", 0.6991, 0.1858, 0.0657], ["Al", 0.405, 0.1193, 0.3823], ["Al", 0.3603, 0.6007, 0.1863], ["O", 0.7128, 0.1058, 0.4378], ["O", 0.3786, 0.8189, 0.7304], ["O", 0.7088, 0.4592, 0.119], ["O", 0.1348, 0.1611, 0.5582], ["O", 0.352, 0.5081, 0.0654], ["Al", 0.7017, 0.6164, 0.7562], ["Al", 0.127, 0.5802, 0.3047], ["O", 0.4652, 0.4217, 0.5808], ["Al", 0.0507, 0.8781, 0.7164], ["O", 0.2452, 0.4346, 0.554], ["O", 0.6644, 0.2904, 0.9595], ["O", 0.7731, 0.2065, 0.7435], ["O", 0.665, 0.4478, 0.7628], ["O", 0.8986, 0.1824, 0.5686], ["O", 0.1423, 0.3663, 0.001], ["Al", 0.6105, 0.6684, 0.2514], ["O", 0.4263, 0.254, 0.7426], ["O", 0.3059, 0.0203, 0.4318], ["O", 0.8171, 0.0959, 0.0192], ["Al", 0.4291, 0.1514, 0.1074], ["Al", 0.0427, 0.4515, 0.096], ["O", 0.1534, 0.9891, 0.6855], ["O", 0.4152, 0.259, 1.0], ["Al", 0.5319, 0.3315, 0.4681], ["O", 0.4713, 0.7644, 0.9853], ["O", 0.2872, 0.8675, 0.9585], ["O", 0.3227, 0.4151, 0.8373], ["O", 0.5585, 0.6245, 0.6787], ["O", 0.0752, 0.5392, 0.826], ["Al", 0.5871, 0.9958, 0.2272], ["Al", 0.7886, 0.1262, 0.3052], ["O", 0.9255, 0.8746, 0.1019], ["Al", 0.333, 0.3784, 0.6769], ["Al", 0.5122, 0.8892, 0.7003], ["Al", 0.1313, 0.3262, 0.5622], ["Al", 0.8016, 0.9524, 0.0957], ["O", 0.9537, 0.3293, 0.1373], ["O", 0.8339, 0.4061, 0.3492], ["O", 0.709, 0.8989, 0.9965], ["Al", 0.0343, 0.6816, 0.0933], ["Al", 0.7155, 0.3777, 0.2539], ["O", 0.6818, 0.5359, 0.5191], ["O", 0.7406, 0.9938, 0.2352], ["Al", 0.2608, 0.5663, 0.4758], ["O", 0.432, 0.2179, 0.4917], ["O", 0.9218, 0.5818, 0.0831], ["O", 0.3285, 0.754, 0.1948], ["O", 0.8612, 0.5832, 0.7273], ["O", 0.7327, 0.2329, 0.2072], ["Al", 0.1339, 0.6672, 0.8623], ["Al", 0.3935, 0.8577, 0.091], ["O", 0.679, 0.7098, 0.1103], ["O", 0.2153, 0.2804, 0.699], ["O", 0.0187, 0.1663, 0.7895], ["Al", 0.9649, 0.4751, 0.7615], ["O", 0.3559, 0.0202, 0.0787], ["O", 0.0051, 0.3764, 0.6474], ["Al", 0.2676, 0.7696, 0.6348], ["Al", 0.1569, 0.1402, 0.7271], ["Pr", 0.0312, 0.8041, 0.4142], ["O", 0.0701, 0.7071, 0.2375], ["O", 0.0686, 0.7627, 0.9636], ["O", 0.7476, 0.6057, 0.2835], ["O", 0.2796, 0.6361, 0.8789], ["O", 0.5065, 0.8783, 0.1947]]}, "run_times": ["r²SCAN and HSE06 on the channel's crystal in our DFT code (8 atoms): 8 s on 16 vCPUs (Intel Xeon).", "melt and quench of the insulator on the channel with PET-MAD, 10 runs (290 atoms): 682 to 1,990 s each on 16 vCPUs (AMD EPYC, Intel Xeon).", "r²SCAN relaxation of the stack in our DFT code, 10 runs (386 atoms): 260 to 548 s each on 16 vCPUs (Intel Xeon).", "melt, quench and vibrations of the glass with PET-MAD, on its energy's gradient, 6 runs (120 atoms): 4,096 to 5,014 s each on 4 vCPUs (AMD EPYC).", "r²SCAN relaxation of the glass in our DFT code, 6 runs (120 atoms): 87 to 189 s each on 16 vCPUs (AMD EPYC, Intel Xeon).", "levels of the glass in our DFT code, once with HSE06 and twice with dielectric-dependent PBE0, 6 runs (120 atoms): 158 to 333 s each on 16 vCPUs (AMD EPYC, Intel Xeon)."]}